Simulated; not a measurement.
{"formula": "CaCuScTe3", "space_group": "Cmcm", "property": "electric field gradients and quadrupole couplings", "method": {"name": "r²SCAN+rVV10", "program": "dft", "known_error": "In our tests on 74 crystals, 83 quadrupole couplings of various elements lay typically 10% from the measured ones, and within 25% four times in five, though small ones can be far off."}, "notes": ["The gradients are for atoms at rest. Vzz is the tensor's principal value of largest size. A coupling is the size of eQVzz/h, for the isotope's tabulated quadrupole moment Q (Stone, IAEA, INDC(NDS)-0833, 2021). A site's number counts its element's sites in the structure's order.", "Spin–orbit coupling is left out, which can move the gradients at and beside Te. In our tests it moved some heavy elements' by next to nothing, and Bi's in Bi₂Se₃ by over half.", "The remaining notes are on the crystal's structure and ground state.", "r²SCAN+rVV10 puts Cu's and Ag's filled d levels too high, so such a compound's gap is typically 0.6 to 1.1 eV too narrow, and can close.", "With spin–orbit coupling a gap in r²SCAN+rVV10 is usually too narrow, so it needn't be nearer the real one than the gap without."], "caution": "Some of these results are doubtful; see the notes after them.", "values": {"sites": {"Ca": {"Vzz_1e21_V_per_m2": -1.13, "asymmetry": 0.29, "isotope": "43Ca", "quadrupole_coupling_size_MHz": 1.11, "highest_NQR_line_MHz": 0.237}, "Cu": {"Vzz_1e21_V_per_m2": 0.69, "asymmetry": 0.1, "Vzz_axis": "along a", "isotope": "63Cu", "quadrupole_coupling_size_MHz": 3.66, "highest_NQR_line_MHz": 1.83}, "Sc": {"Vzz_1e21_V_per_m2": 0.8, "asymmetry": 0.95, "isotope": "45Sc", "quadrupole_coupling_size_MHz": 4.25, "highest_NQR_line_MHz": 0.821}, "Te1": {"Vzz_1e21_V_per_m2": -5.68, "asymmetry": 0.25}, "Te2": {"Vzz_1e21_V_per_m2": 8.92, "asymmetry": 0.34}}}, "structure": {"cell": {"a": 4.148, "b": 13.95, "c": 10.87}, "sites": [["Ca", "4c", 0, 0.2383, 0.25], ["Cu", "4c", 0, 0.5279, 0.25], ["Sc", "4a", 0, 0, 0], ["Te", "4c", 0, 0.9146, 0.25], ["Te", "8f", 0, 0.3597, 0.5607]], "relaxed_in": "r²SCAN+rVV10", "starting_structure": "a calculated one from the Open Quantum Materials Database"}, "ground_state": {"method": "r²SCAN+rVV10", "program": "dft", "energy_above_hull_meV_per_atom": 21, "magnetic_order": "none"}, "notes_on_the_results": {"notes": ["By Löwdin's projections, Cu's d orbitals hold 9.82 electrons, and dxy + dx²−y² − (dxz + dyz)/2 − dz² is −0.01, with z along the axis of Vzz. These counts move charge from anions to cations, so they compare only between sites with like neighbours, and to about 0.03 electron. A positive imbalance makes Vzz more positive, but uneven p orbitals, which aren't counted, often outweigh it.", "Where the asymmetry is near 1, Vzz's sign and axis say little."]}, "run_times": {"this_property": ["r²SCAN+rVV10 single point with electric field gradients (12 atoms, 144 k-points): 31 s on 4 vCPUs (AMD EPYC).", "r²SCAN+rVV10 single point (12 atoms, 144 k-points): 43 s on 4 vCPUs (AMD EPYC).", "Together these used 4.9 vCPU-minutes."]}}